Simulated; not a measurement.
{"formula": "BaIn2GaSn", "space_group": "Imm2", "property": "electric field gradients and quadrupole couplings", "method": {"name": "r²SCAN", "program": "dft", "known_error": "In our tests on 74 crystals, 83 quadrupole couplings of various elements lay typically 10% from the measured ones, and within 25% four times in five, though small ones can be far off."}, "notes": ["The gradients are for atoms at rest. Vzz is the tensor's principal value of largest size. A coupling is the size of eQVzz/h, for the isotope's tabulated quadrupole moment Q (Stone, IAEA, INDC(NDS)-0833, 2021). A site's number counts its element's sites in the structure's order.", "Spin–orbit coupling is left out, which can move the gradients at and beside In and Sn. In our tests it moved some heavy elements' by next to nothing, and Bi's in Bi₂Se₃ by over half.", "The remaining notes are on the crystal's structure and ground state.", "r²SCAN puts grey tin, the reference for Sn, about 0.1 eV per atom too far below white tin, the metal (against the real difference in Mehl et al., arXiv:2010.07168). So a metal's formation energy can be about 0.1 eV too high for each Sn atom, as our fit to measured intermetallics also finds, with a wide scatter. That changes its energy above the hull only where elemental Sn is a competing phase."], "caution": "Some of these results are doubtful; see the notes after them.", "structure": {"cell": {"a": 5.239, "b": 4.924, "c": 11.331}, "sites": [["Ba", "2a", 0, 0, 0], ["In", "2a", 0, 0, 0.3608], ["In", "2b", 0, 0.5, 0.7514], ["Ga", "2b", 0, 0.5, 0.2357], ["Sn", "2a", 0, 0, 0.6137]], "relaxed_in": "r²SCAN", "starting_structure": "a calculated one from the Alexandria database"}, "values": {"sites": {"Ba": {"Vzz_1e21_V_per_m2": -2.31, "asymmetry": 0.34, "isotope": "137Ba", "quadrupole_coupling_size_MHz": 13.2, "highest_NQR_line_MHz": 6.73}, "In1": {"Vzz_1e21_V_per_m2": 1.16, "asymmetry": 0.18, "isotope": "115In", "quadrupole_coupling_size_MHz": 21.6, "highest_NQR_line_MHz": 3.59}, "In2": {"Vzz_1e21_V_per_m2": -6.22, "asymmetry": 0.35, "isotope": "115In", "quadrupole_coupling_size_MHz": 116, "highest_NQR_line_MHz": 19.1}, "Ga": {"Vzz_1e21_V_per_m2": 5.28, "asymmetry": 0.8, "Vzz_axis": "along a", "isotope": "69Ga", "quadrupole_coupling_size_MHz": 21.8, "highest_NQR_line_MHz": 12.0}, "Sn": {"Vzz_1e21_V_per_m2": 3.39, "asymmetry": 0.73}}}, "ground_state": {"method": "r²SCAN", "program": "dft", "energy_above_hull_meV_per_atom": 35, "magnetic_order": "none"}, "notes_on_the_results": {"notes": ["By Löwdin's projections, Ga's p orbital along the axis of Vzz holds 0.55 electrons, and the two across it 0.70 each on average. These counts move charge from anions to cations, so they compare only between sites with like neighbours, and to about 0.03 electron. In our tests an imbalance of under 0.2 electron followed the gradient poorly.", "At Ba, In1, In2 and Sn, a coarser mesh of k-points may change the gradient by up to a quarter, or by 0.04 × 10²¹ V/m² where it is small.", "Where the asymmetry is near 1, Vzz's sign and axis say little."]}, "run_times": {"this_property": ["r²SCAN single point with electric field gradients (5 atoms, 3,072 k-points): 25 s on 16 vCPUs (AMD EPYC).", "r²SCAN single point with electric field gradients (5 atoms, 1,296 k-points): 45 s on 4 vCPUs (AMD EPYC).", "r²SCAN single point (5 atoms, 600 k-points): 30 s on 4 vCPUs (AMD EPYC).", "Together these used 12 vCPU-minutes."]}}